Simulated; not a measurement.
{"formula": "Pt3Sn2Bi", "space_group": "Cmcm", "property": "relaxed structure and formation energy", "method": {"name": "r²SCAN", "program": "dft", "known_error": "On alloys and other crystals with few anions or none in our tests, it missed measured formation enthalpies by 0.05 eV per atom and volumes by 1.5% on average. Its competing phases and elements may have used any of our builds. Put on one zero, their energies agreed within 0.13 meV per atom in nine of ten, but about one magnetic run in fifty ended in another state."}, "notes": ["A learned potential took the relaxation's first steps, and DFT finished it. No distortion of lower symmetry was looked for, except any that an order of spins or orbitals brings, so the crystal may be unstable against one.", "The values with spin–orbit coupling rest on a further run, with no atom moved. All the others leave it out. In our tests on four compounds of Pb, formation energies lay 0.12 eV per atom below measured enthalpies on average without the coupling, and 0.03 below with it.", "The hull is built from a list of measured and predicted phases of these elements, in the same method. Most of those were relaxed by a learned potential and then loosely by DFT, which in a few left the potential's cell as it was.", "In our tests the cohesive energies of 22 transition metals missed by 0.4 eV per atom on average, and a compound carries its elements' errors in proportion.", "Without spin–orbit coupling, which lowers free atoms of Tl, Pb, Bi and Po, the cohesive energy is too high.", "The states at the Fermi level are averaged over about 0.1 eV.", "A label such as Pt1 counts that element's sites, in the structure's order.", "The formation energy is relative to fcc Pt, grey Sn and rhombohedral Bi.", "r²SCAN puts grey tin, the reference for Sn, about 0.1 eV per atom too far below white tin, the metal (against the real difference in Mehl et al., arXiv:2010.07168). So a metal's formation energy can be about 0.1 eV too high for each Sn atom, as our fit to measured intermetallics also finds, with a wide scatter. That changes its energy above the hull only where elemental Sn is a competing phase."], "values": {"formation_energy_eV_per_atom": -0.48, "energy_above_hull_meV_per_atom": 18, "cohesive_energy_eV_per_atom": 4.79, "band_gap_eV": 0.0, "states_at_fermi_level_per_eV_per_atom": 0.39, "unenhanced_sommerfeld_coefficient_mJ_per_K2_per_mol_of_atoms": 0.91, "density_g_per_cm3": 13.48, "volume_Å3_per_atom": 21.17, "magnetic_order": "none", "formation_energy_with_spin_orbit_eV_per_atom": -0.415, "band_gap_with_spin_orbit_eV": 0.0, "states_at_fermi_level_with_spin_orbit_per_eV_per_atom": 0.4, "dimensions_of_bonding": 3, "is_polar": false, "nearest_neighbours_Å": {"Pt–Sn": 2.72, "Pt–Pt": 2.76, "Pt–Bi": 2.81}, "neighbours": {"Pt1": "2 Pt at 2.76 Å, 4 Sn at 2.78 Å and 2 Bi at 2.81 Å", "Pt2": "4 Sn (2 at 2.72 and 2 at 2.78 Å), 2 Pt at 2.76 Å and 2 Bi at 2.90 Å", "Sn": "6 Pt (2 at 2.72 and 4 at 2.78 Å)", "Bi": "6 Pt (2 at 2.81 and 4 at 2.90 Å)"}, "shortest_distances_of_other_pairs_Å": {"Bi–Bi": 3.63, "Sn–Bi": 3.67, "Sn–Sn": 3.68}, "lowest_mixture_of_other_formulas": [{"formula": "PtSn", "space_group": "P6_3/mmc", "share_of_atoms": 0.667, "formation_energy_eV_per_atom": -0.607, "structure_is_from": "the Materials Project"}, {"formula": "PtBi", "space_group": "P6_3/mmc", "share_of_atoms": 0.333, "formation_energy_eV_per_atom": -0.277, "structure_is_from": "the Materials Project"}], "energy_above_that_mixture_meV_per_atom": 18}, "structure": {"cell": {"a": 12.696, "b": 7.262, "c": 5.511}, "sites": [["Pt", "4a", 0, 0, 0], ["Pt", "8e", 0.322, 0, 0], ["Sn", "8g", 0.1643, 0.1682, 0.25], ["Bi", "4c", 0, 0.6623, 0.25]], "relaxed_in": "r²SCAN", "before_relaxation": {"source": "a calculated one from the Alexandria database", "space_group": "Cmcm", "cell": {"a": 12.734, "b": 7.388, "c": 5.549}, "sites": [["Pt", "4a", 0, 0, 0], ["Pt", "8e", 0.3217, 0, 0], ["Sn", "8g", 0.1635, 0.1713, 0.25], ["Bi", "4c", 0, 0.6626, 0.25]]}}, "notes_on_the_results": {"notes": ["Another structure of this formula, one from our own calculations in space group Cmcm too but with its atoms arranged differently, lies 16 meV per atom below the crystal. That structure has a formation energy of −0.496 eV per atom and 21.2 Å³ per atom, and is listed with 12 atoms in its primitive cell. On its own mesh of k-points, that structure's gap is zero in r²SCAN.", "The relaxed crystal is itself among the listed phases, one from Alexandria.", "No lower state came from starting with parallel spins."]}, "run_times": {"relaxation_and_ground_state": ["The learned potential PET-MAD, first guess at the structure, which DFT may not use (12 atoms): 13 s on 4 vCPUs (Intel Xeon).", "r²SCAN single point, 5 runs (12 atoms): from 9 s (120 k-points, light settings) to 47 s (360 k-points) on 4 vCPUs, summing to 2.4 min.", "r²SCAN relaxation, 2 runs (12 atoms): 40 s (175 k-points, 5 steps) and 62 s (360 k-points, 4 steps) on 4 vCPUs (Intel Xeon).", "r²SCAN single point with band energies (12 atoms, 192 k-points, bands at 166 k-points): 70 s on 4 vCPUs (Intel Xeon Platinum 8175M).", "r²SCAN single point with density of states (12 atoms, 90 k-points, 720-point k-mesh for the density of states): 27 s on 4 vCPUs (AMD EPYC).", "r²SCAN+SOC single point with density of states (12 atoms, 90 k-points, 720-point k-mesh for the density of states): 4 s on one H100 GPU.", "Together these used 24 vCPU-minutes and 4 s of an H100."]}}